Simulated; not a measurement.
{"formula": "In2TiO5", "space_group": "Pnma", "property": "point defect", "of": {"defect": "Ni on In's site", "site": ["In", "4c", 0.1725, 0.25, 0.7395]}, "method": {"name": "HSE06 supercell at one k-point, with the atoms held where r²SCAN left them after a search in PBEsol, and corrected for its size", "program": "VASP 6.6.1, with our DFT code for the band gap and the permittivities, and pydefect 0.10.1 for the correction", "known_error": "Twelve levels of V to Ni in five semiconductors, none an oxide or halide, lay 0.2 eV too near the valence band on average and up to 0.75."}, "notes": ["Where Ni has a partly filled d or f shell, its levels are less sure, since its structures and spins are r²SCAN's, and a hybrid too can misplace such a shell.", "Only the nearest neighbours are listed, so longer bonds may be left out.", "In such a compound of Ti, HSE06's gap may be too wide as well as too narrow, and the levels' depths err with it.", "The remaining notes are on the crystal's structure and ground state.", "The gap in r²SCAN is typically 20 to 30% too narrow, by our tests."], "values": {"host_band_gap_eV": 3.69, "stable_charges": [1, 0, -1], "transition_levels": [{"charges": "+1/0", "above_valence_band_eV": 0.76, "below_conduction_band_eV": 2.93}, {"charges": "0/-1", "above_valence_band_eV": 1.15, "below_conduction_band_eV": 2.54}]}, "structure": {"cell": {"a": 7.277, "b": 3.5, "c": 14.955}, "sites": [["In", "4c", 0.0999, 0.25, 0.0835], ["In", "4c", 0.1725, 0.25, 0.7395], ["Ti", "4c", 0.1088, 0.25, 0.4222], ["O", "4c", 0.2411, 0.25, 0.3195], ["O", "4c", 0.3464, 0.25, 0.4957], ["O", "4c", 0.3714, 0.25, 0.1487], ["O", "4c", 0.4264, 0.25, 0.9545], ["O", "4c", 0.4391, 0.25, 0.6756]], "relaxed_in": "r²SCAN", "starting_structure": "a calculated one from the Materials Project"}, "ground_state": {"method": "r²SCAN", "program": "our DFT code", "energy_above_hull_meV_per_atom": 0, "magnetic_order": "none"}, "notes_on_the_results": {"notes": ["Charges from +1 to −3 were calculated, in a supercell of 128 atoms whose images lie 10.1 Å apart. There, at one mean-value k-point, away from Γ, VASP relaxed 24 defect structures with PBEsol, and then, with r²SCAN, the best at each charge that the defect held. A relaxation stops, often at its first step in the second functional, once it is predicted to gain under 4 meV more in the first or 8 meV in the second, and that gain is counted. One that runs out of steps may have up to 50 meV left. The size correction (after Kumagai and Oba) uses a static permittivity of 18 to 28 by axis. Of two sites it is on the one that is lowest at a charge of −1, by 0.41 eV in PBEsol. Its other charges were started only there, and on another site its levels may differ.", "VASP then ran HSE06 on three of the defect's structures and on the perfect cell, with the atoms held. Those are the states that were stable in r²SCAN or might become so, and the hybrid hasn't tested any other charge. The valence-band top is the perfect cell's highest level, moved by r²SCAN's step from its k-point to the true top, and the gap of 3.7 eV is HSE06's by our DFT code.", "As the Fermi level rises through the gap, the defect's charge goes from +1 to 0, then −1. (+1/0) lies 0.76 eV above the valence-band top and 2.93 eV below the conduction-band bottom. (0/−1) lies 1.15 eV above the valence-band top and 2.54 eV below the conduction-band bottom.", "Counting from the valence-band top, the study from r²SCAN's energies, in the same gap, has (+1/0) at 1.41 eV; (0/−1) at 1.75 eV.", "At a charge of −1, with two unpaired electrons and 88% of the atoms' spin on one Ni, it has 6 O at 2.05 to 2.24 Å, where In had 6 O at 2.12 to 2.24 Å. At a charge of 0, with one unpaired electron and 79% of the atoms' spin on one Ni, it has 6 O at 1.90 to 2.24 Å, where In had 6 O at 2.12 to 2.24 Å. At a charge of +1, it has 6 O at 1.90 to 1.99 Å, where In had 6 O at 2.12 to 2.24 Å."]}, "run_times": {"this_property": ["Our DFT code, r²SCAN single point (32 atoms, 30 k-points): 18 s on 4 vCPUs (AMD EPYC).", "Our DFT code, HSE06 single point with band energies (32 atoms, 30 k-points, bands at 3 k-points): 3.9 min on 16 vCPUs (AMD EPYC).", "Our DFT code, r²SCAN single point with band energies (32 atoms, 64 k-points, bands at 4 k-points): 13 s on 16 vCPUs (AMD EPYC).", "Our DFT code, r²SCAN DFPT Γ-point phonons, permittivity and Born charges with their ground state (32 atoms, 42 k-points, further k-points of its own for the field's response): 1.8 min on 16 vCPUs (AMD EPYC).", "pydefect, finite-size charge corrections, 27 runs: 2 to 3 s each on 4 vCPUs, summing to 59 s.", "Its runs, timed or not, include those on the perfect crystal, and the semilocal search for the defect's structures."]}}